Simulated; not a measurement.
{"formula": "Zr3Ru4Sn", "space_group": "R-3m", "property": "refractive index and optical absorption", "method": {"name": "r²SCAN by independent particles, moved to HSE06's gap, without excitons, local fields, phonons or spin–orbit coupling", "program": "dft"}, "notes": ["Optical spectrum by independent particles, in the DFT code with r²SCAN, without excitons, local fields, phonons or spin–orbit coupling. Every transition is moved up by 0.38 eV, which makes the least direct gap 0.49 eV, as in HSE06. That is also its band gap.", "Coordinates of k are in the reciprocal axes of the conventional cell.", "The remaining notes are on the crystal's structure and ground state.", "In an intermetallic compound, boride, carbide or silicide of a transition metal, the gap in r²SCAN can be too wide as well as too narrow."], "caution": "Some of these results are doubtful; see the notes after them.", "structure": {"cell": {"a": 4.578, "c": 22.55}, "sites": [["Zr", "3a", 0, 0, 0], ["Zr", "6c", 0, 0, 0.247], ["Ru", "6c", 0, 0, 0.1227], ["Ru", "6c", 0, 0, 0.3736], ["Sn", "3b", 0, 0, 0.5]], "relaxed_in": "r²SCAN", "starting_structure": "a calculated one from the Alexandria database"}, "values": {"refractive_index_at_589_nm": null, "onset_of_direct_absorption_at_1_per_μm_eV": null}, "ground_state": {"method": "r²SCAN", "program": "dft", "energy_above_hull_meV_per_atom": 1, "magnetic_order": "none"}, "notes_on_the_results": {"notes": ["The unshifted direct gap is under 0.15 eV. The dipoles grow as one over that gap, and a shift doesn't shrink them, so the absorption near the edge can be far too high. So none of the figures in these notes is given as a value.", "The transition across r²SCAN's least direct gap, at the zone-boundary point k = (0, 0.5, 1), is forbidden or nearly so: its Kane energy 2|p|²/m is under 0.01 eV. The first one at that point whose mean Kane energy is 1 eV or more lies 0.10 eV higher.", "Averaged over polarisations, absorption reaches 1 per μm (10⁴ cm⁻¹) at 0.53 eV, which is 0.04 eV above the band gap of 0.49 eV, and 10 per μm at 0.71 eV. At 589 nm (2.10 eV) it is 62 per μm.", "Up to 7 eV, the mean ε₂, smoothed by 0.1 eV, has peaks of 43 at 1.8 eV and 24 at 3.1 eV.", "With the ions held, the mean permittivity is 38.59 in the static limit, for a long-wave index of 6.21 and a birefringence of 0.166. At 589 nm the mean refractive index is 3.47 (3.42 across c and 3.56 along c), with a birefringence of 0.139. That photon's energy lies above the direct gap, so the index there is the real part of a complex one, and can change fast with the wavelength. The mean index doesn't rise from 656 nm to 486, where it is 4.73 and 4.67, so it has no Abbe number.", "Sunlight (AM1.5G) offers 66.8 mA/cm² above the band gap of 0.49 eV, of which a film 500 nm thick on a mirror, with no reflection at its front, absorbs 65.9. With only the radiative loss of a perfect absorber with that gap, the film's efficiency would be 13.9%.", "The shift exceeds the gap that it corrects, so the strength of the absorption near the edge is uncertain."], "on_the_method": {"known_error": "Our tests don't cover a spectrum that fails its checks."}}, "run_times": {"this_property": ["HSE06 single point with band energies, 2 runs (8 atoms, 108 k-points): 16 s (bands at 1 k-point) and 23 s (bands at 5 k-points) on 16 vCPUs (AMD EPYC).", "r²SCAN single point with independent-particle optics (8 atoms, 256 k-points, 121 bands, k·p interpolation between the k-points): 59 s on 4 vCPUs (AMD EPYC).", "r²SCAN single point with independent-particle optics (8 atoms, 256 k-points, 1 k-point for the optics, 46 empty bands): 17 s on 4 vCPUs (AMD EPYC).", "Together these used 15 vCPU-minutes."]}}